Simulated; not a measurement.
{"formula": "Sc6GeTe5", "space_group": "C2/m", "property": "orbital make-up of the electronic states", "method": {"name": "r²SCAN, with Löwdin's projections of the states", "program": "our DFT code", "known_error": "In our tests on 61 crystals, our DFT code and VASP agreed within 0.05 eV on a centre and 1 point on a share nine times in ten, but another choice of orbitals often changes a share by 10 to 60% of itself, and typically moves a centre by 0.1 eV, or by 0.3 for an early metal's d and 0.7 for a metal's p."}, "notes": ["Our DFT code projects the states on free atoms' orbitals, made orthogonal by Löwdin's method, and our own script averages over energy, so counts and shares are approximate.", "A shell's centre is the mean energy of the middle 80% of its filled states, over all its element's atoms, and its marks are the means around their 10% and 90% points. Its count includes its share of the bonds, so a formally empty shell has one too.", "Energies are from the Fermi level, and states are counted down to −17 eV. A shell may have gaps between its marks, so its centre is a mean and needn't be a level. Weight in a distant band can pull a mark far out, and the centre too.", "Densities of states are of both spins, and are converged to about 5%, except beside narrow peaks and in dips. Those at the Fermi level are averaged over about 0.1 eV, so beside a steep edge they take in its tail.", "The rest of the states lies in shells that aren't named, such as most elements' outer s, or in no orbital, as between the atoms. Most metals' empty p shells aren't projected on, so their neighbours' counts and shares take in part of that weight.", "The d shell of Sc is wide enough to take in part of the neighbours' states, so its weight in the filled states and at the Fermi level can be too high.", "These states are calculated without spin–orbit coupling, which would split Te 5p."], "structure": {"cell": {"a": 7.162, "b": 12.394, "c": 7.142, "beta": 109.48}, "sites": [["Sc", "4i", 0.222, 0, 0.7648], ["Sc", "8j", 0.2266, 0.1512, 0.2292], ["Ge", "2a", 0, 0, 0], ["Te", "2d", 0, 0.5, 0.5], ["Te", "4g", 0, 0.335, 0], ["Te", "4h", 0, 0.1746, 0.5]], "relaxed_in": "r²SCAN", "starting_structure": "a calculated one from the Alexandria database"}, "values": {"filled_shells": {"Sc 3d": {"electrons_per_atom": 1.9, "centre_eV": -2.66, "lower_mark_eV": -7.2, "upper_mark_eV": -0.2}, "Ge 4s": {"electrons_per_atom": 1.4, "centre_eV": -9.03, "lower_mark_eV": -9.1, "upper_mark_eV": -7.7}, "Ge 4p": {"electrons_per_atom": 3.4, "centre_eV": -2.51, "lower_mark_eV": -4.7, "upper_mark_eV": -2.0}, "Te 5s": {"electrons_per_atom": 1.7, "centre_eV": -12.63, "lower_mark_eV": -13.2, "upper_mark_eV": -11.9}, "Te 5p": {"electrons_per_atom": 4.7, "centre_eV": -4.28, "lower_mark_eV": -5.7, "upper_mark_eV": -2.9}}, "states_at_the_fermi_level_per_eV_per_atom": 0.64, "mean_states_per_eV_per_atom_in_ranges_from_the_fermi_level": {"−1.5 to 0 eV": 0.22, "−0.3 to 0 eV": 0.57, "0 to 0.3 eV": 0.56, "0 to 1.5 eV": 1.41}, "shares_at_the_fermi_level_percent": {"Sc 3d": 90, "Te 5p": 4, "the rest": 6}, "states_at_the_fermi_level_per_eV_per_atom_of_its_element": {"Sc 3d": 1.15, "Ge 4s": 0.003, "Ge 4p": 0.037, "Te 5s": 0.004, "Te 5p": 0.058}}, "ground_state": {"method": "r²SCAN", "program": "our DFT code", "energy_above_hull_meV_per_atom": 14, "magnetic_order": "none"}, "notes_on_the_results": {"notes": ["Within 1.5 eV of the Fermi level the density of states, per eV and atom and averaged over about 0.1 eV, is highest (3.01) at the upper end of that range. Unaveraged, it is under 0.002, as in a gap or a very light band, from about −1.42 to −1.22 eV."]}, "run_times": {"this_property": ["Our DFT code, r²SCAN single point with density of states (12 atoms, 6×6×6 k-mesh, 1,210-point k-mesh for the density of states): 54 s on 16 vCPUs (AMD EPYC)."]}}